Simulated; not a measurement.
{"formula": "Te4O9", "space_group": "R-3", "property": "orbital make-up of the electronic states", "method": {"name": "r²SCAN+rVV10, with Löwdin's projections of the states", "program": "our DFT code", "known_error": "In our tests on 61 crystals, our DFT code and VASP agreed within 0.05 eV on a centre and 1 point on a share nine times in ten, but another choice of orbitals often changes a share by 10 to 60% of itself, and typically moves a centre by 0.1 eV, or by 0.3 for an early metal's d and 0.7 for a metal's p."}, "notes": ["Our DFT code projects the states on free atoms' orbitals, made orthogonal by Löwdin's method, and our own script averages over energy, so counts and shares are approximate.", "A shell's centre is the mean energy of the middle 80% of its filled states, over all its element's atoms, and its marks are the means around their 10% and 90% points. Its count includes its share of the bonds, so a formally empty shell has one too.", "What a shell has below the lowest energy that is counted, as in the 2s bands of N, O and F, is left out, so its count can be short.", "Energies are from the valence-band top, and states are counted down to −12 eV, or −17 for Te 5s. A shell may have gaps between its marks, so its centre is a mean and needn't be a level. Weight in a distant band can pull a mark far out, and the centre too.", "The shares of the highest filled and the lowest empty state are means over any states that are degenerate with them. Those within 0.3 eV can differ, since a flatter band nearby can outweigh that state.", "The rest of the states lies in shells that aren't named, such as most elements' outer s, or in no orbital, as between the atoms.", "These states are calculated without spin–orbit coupling, which would split Te 5p.", "The remaining notes are on the crystal's structure and ground state.", "The gap in r²SCAN+rVV10 is typically 20 to 30% too narrow, by our tests."], "values": {"filled_shells": {"Te 5s": {"electrons_per_atom": 1.2, "centre_eV": -8.11, "lower_mark_eV": -11.5, "upper_mark_eV": -0.6}, "Te 5p": {"electrons_per_atom": 1.7, "centre_eV": -4.54, "lower_mark_eV": -7.6, "upper_mark_eV": -1.0}, "O 2p": {"electrons_per_atom": 5.0, "centre_eV": -2.64, "lower_mark_eV": -7.0, "upper_mark_eV": -0.7}}, "shares_within_0.3_eV_of_the_valence_band_top_percent": {"O 2p": 70, "Te 5s": 15, "Te 5p": 12, "the rest": 3}, "shares_within_0.3_eV_of_the_conduction_band_bottom_percent": {"O 2p": 33, "Te 5p": 30, "Te 5s": 22, "the rest": 16}, "shares_of_the_highest_filled_state_percent": {"O 2p": 66, "Te 5p": 16, "Te 5s": 15, "the rest": 4}, "shares_of_the_lowest_empty_state_percent": {"O 2p": 32, "Te 5p": 31, "Te 5s": 21, "the rest": 16}}, "structure": {"cell": {"a": 9.327, "c": 14.463}, "sites": [["Te", "6c", 0, 0, 0.1817], ["Te", "18f", 0.0214, 0.2847, 0.5808], ["O", "18f", 0.0187, 0.1736, 0.2593], ["O", "18f", 0.0303, 0.7713, 0.5461], ["O", "18f", 0.0328, 0.1795, 0.9004]], "relaxed_in": "r²SCAN+rVV10", "starting_structure": "a measured one from the Crystallography Open Database"}, "ground_state": {"method": "r²SCAN+rVV10", "program": "our DFT code", "energy_above_hull_meV_per_atom": 0, "magnetic_order": "none"}, "run_times": {"this_property": ["Our DFT code, r²SCAN+rVV10 single point with density of states (26 atoms, 4×4×4 k-mesh, 8×8×8 k-mesh for the density of states): 33 s on 16 vCPUs (Intel Xeon)."]}}